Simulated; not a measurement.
{"material": "amorphous Ge₁₇Se₆₄Te₁₉", "family": "infrared chalcogenide glasses", "design": {"base": "Se", "second": "Ge", "second_percent": 17, "third": "Te", "third_percent": 19, "fourth": null, "fourth_percent": 0}, "nominal_atomic_percent": {"Ge": 17.0, "Se": 64.0, "Te": 19.0}, "method": "One cell of this glass, which learned potentials quenched from the melt and DFT then relaxed. One cell's values scatter about the glass's. The melts were cooled under a load, which was chosen to bring six trial glasses near their measured densities. So fast a quench leaves more disorder than a real glass has, and the composition may really crystallise or unmix. The cells were relaxed in r²SCAN+rVV10 at one k-point, without spin, first by VASP and then more tightly by our DFT code, which moved this cell's atoms by up to 0.05 Å. The density, the neighbours, the spectrum and HSE06's levels are our DFT code's, of the cells as it left them. The moduli, the formation energy and any dielectric constant are VASP's, of the cells as VASP had left them. A cell counts as relaxed if no force is over 0.15 eV/Å. A learned potential proposes how the ions follow a strain or a field, and directions in which it slides are pinned. That can leave one cell's modulus a fifth too high. The moduli are Voigt's averages, an upper bound. Neighbours are counted within 0.4 Å of the sum of their covalent radii but not across four-membered rings, and their means are over the atoms. The mean bond length averages each kind of bond's median. The formation energy is from the elements' crystals and molecules, whose runs had their own cutoff and k-meshes, with no correction. The electrons' responses are plain r²SCAN's. The spectrum is our DFT code's, of independent electrons on a 2×2×2 mesh, with the empty bands raised by HSE06's shift. Tauc's line is fitted where α is 100,000 to 400,000 per cm. The index is at 1550 nm, from that spectrum alone. The index leaves out the defects' absorption, below the Tauc gap or under 0.25 eV in r²SCAN. From that cut up to the foot of the range of Tauc's fit, or to 0.2 eV above the cut if that is higher, ε₂ is capped by a curve of Tauc's form, (1 − cut/E)², which is scaled to meet the spectrum there, so that ε₂ falls to zero with no step. That shape is a choice. The cut, and the share of ε₂ that the cap keeps, are the whole glass's. A nearly gapless cell's index can be a fifth from the others'. In plain r²SCAN this cell's gap is 0.26 eV at Γ, but 0.08 eV on the spectrum's mesh, so a gap at Γ overstates its band gap.", "check_against_measurements": {"summary": "Against measurements on chalcogenide films and glasses, this method's mean error, and its root-mean-square error in a change, were: density 3% low and 4% (32 cases, and 1 with no value); Young's modulus 14% low and 20% (32 cases); index 7% high and 11% (18 cases); dielectric constant κ 4% high and 24% (8 cases, and 2 with no value); Tauc gap 22% low and 29% (27 cases). Over amorphous materials of all sorts, they were 1% high and 2% for 50 bond lengths, and 1% high and 13% for 53 coordination numbers. Between like materials the Tauc gap did no better than predicting no change. There were too few cases to judge dielectric constant κ. No formation energy or thermal conductivity was compared. The check didn't have the cap on the spectrum, or our DFT code's relaxation, spectra and levels, so the errors with those are untested.", "properties": {"density": {"bar": "met", "least_change_taken_as_resolved": "10%"}, "Young's modulus": {"bar": "missed, with an error in a change of 20%, against a bar of 13% and 44% for predicting no change", "least_change_taken_as_resolved": "22%"}, "refractive index": {"bar": "missed, with an error in a change of 11%, against a bar of 3.5% and 22% for predicting no change", "least_change_taken_as_resolved": "13%"}, "mean bond length": {"bar": "missed, with an error in a change of 2.7% among films, against a bar of 2% and 22% for predicting no change", "least_change_taken_as_resolved": "4%"}, "mean coordination number": {"bar": "missed, with an error in a change of 13% (15% among films), against a bar of 10% and 69% for predicting no change", "least_change_taken_as_resolved": "17%"}}, "failed": {"Tauc gap, between like materials": "an error in a change of 29%, against a bar of 9% and 24% for predicting no change"}}, "atoms_in_the_cell": {"Ge": 17, "Se": 64, "Te": 19}, "density_g_per_cm3": 4.558, "youngs_modulus_gpa": null, "mean_coordination": 2.38, "mean_bond_length_angstrom": 2.449, "formation_energy_ev_per_atom": -0.061, "refractive_index": 2.79, "tauc_gap_ev": 1.292, "bulk_modulus_gpa": null, "shear_modulus_gpa": null, "hse06_gap_between_levels_at_gamma_ev": 0.404, "failures": ["It gave no response to a field. As VASP had left it, its gap in r²SCAN is under 0.25 eV, which is too narrow for a finite field."], "structure_from_the_learned_potential": {"cubic_cell_side_angstrom": 14.665, "positions_angstrom": {"Ge": [[13.398, 6.4, 1.255], [2.543, 12.931, 1.294], [12.557, 3.759, 11.184], [4.571, 0.692, 14.29], [12.474, 12.036, 11.102], [3.977, 8.359, 5.585], [0.645, 5.409, 12.967], [7.908, 8.425, 1.081], [9.1, 5.085, 11.333], [10.047, 1.588, 3.337], [11.112, 9.101, 9.223], [2.098, 7.585, 10.562], [12.957, 0.366, 10.894], [7.471, 1.05, 5.74], [4.348, 11.671, 4.225], [10.846, 7.893, 2.907], [8.291, 2.166, 13.101]], "Se": [[7.727, 5.916, 13.109], [0.6, 7.728, 12.446], [7.965, 10.785, 0.73], [11.342, 5.654, 11.928], [13.264, 11.535, 6.237], [6.239, 3.415, 13.344], [2.62, 4.775, 14.086], [11.141, 9.271, 0.966], [9.901, 10.709, 7.926], [0.976, 8.101, 8.607], [2.737, 13.947, 13.836], [6.116, 9.4, 8.24], [5.507, 12.973, 10.352], [12.427, 1.872, 12.651], [9.914, 2.855, 0.074], [14.503, 4.538, 6.963], [2.124, 9.693, 6.306], [9.898, 8.679, 11.237], [3.434, 6.467, 4.232], [14.424, 13.318, 11.568], [8.997, 2.738, 10.929], [5.116, 13.121, 5.94], [2.097, 10.987, 4.277], [4.819, 1.858, 12.275], [1.762, 1.793, 1.614], [4.074, 2.082, 1.541], [7.876, 14.492, 12.919], [5.645, 7.773, 0.764], [1.486, 14.446, 2.821], [3.315, 5.509, 10.57], [13.869, 1.597, 9.066], [12.846, 8.168, 14.4], [13.15, 10.276, 9.693], [8.613, 3.016, 2.058], [5.879, 5.636, 1.687], [13.838, 4.489, 14.615], [6.858, 1.205, 8.026], [11.483, 5.68, 2.439], [4.006, 8.997, 10.954], [8.117, 6.16, 9.442], [7.148, 13.572, 4.746], [5.736, 6.028, 3.969], [13.366, 13.537, 1.05], [9.474, 14.035, 2.642], [6.422, 2.894, 4.726], [13.56, 13.584, 7.308], [4.763, 12.432, 2.012], [8.546, 8.027, 3.368], [0.493, 7.052, 2.681], [11.959, 2.983, 8.993], [0.209, 4.256, 10.939], [2.991, 9.874, 14.407], [5.184, 7.404, 7.413], [12.263, 2.144, 2.688], [11.073, 13.749, 10.204], [9.768, 1.745, 5.683], [12.11, 8.726, 4.735], [11.618, 11.116, 13.091], [4.132, 5.993, 12.773], [13.629, 1.67, 4.597], [6.67, 14.36, 0.256], [5.566, 9.614, 4.322], [9.376, 7.279, 14.275], [1.198, 11.046, 0.674]], "Te": [[13.314, 12.574, 3.645], [0.469, 3.704, 4.604], [14.092, 9.357, 3.255], [8.731, 4.515, 7.625], [2.61, 0.01, 8.782], [2.102, 5.529, 7.629], [3.619, 3.139, 7.599], [1.208, 14.377, 6.472], [10.575, 6.124, 6.292], [3.506, 12.035, 8.991], [2.921, 11.013, 12.017], [8.322, 10.735, 11.088], [11.25, 13.227, 14.435], [3.898, 2.457, 4.973], [7.996, 9.802, 6.501], [10.636, 12.573, 4.379], [12.247, 6.938, 8.249], [7.459, 13.517, 8.85], [6.628, 10.541, 13.222]]}}, "structure_relaxed_by_dft": {"cubic_cell_side_angstrom": 14.696, "positions_angstrom": {"Ge": [[13.326, 6.289, 1.326], [2.388, 13.09, 1.348], [12.468, 3.68, 11.216], [4.592, 0.712, 14.372], [12.978, 11.96, 10.878], [4.078, 8.473, 5.709], [0.482, 5.371, 13.043], [7.822, 8.473, 1.063], [9.056, 5.15, 11.371], [9.95, 1.557, 3.234], [11.19, 9.232, 9.111], [2.071, 7.48, 10.679], [13.086, 0.345, 10.716], [7.49, 0.879, 5.78], [4.274, 11.71, 4.236], [10.793, 7.93, 2.916], [8.278, 2.37, 13.247]], "Se": [[7.62, 6.073, 13.067], [0.53, 7.702, 12.525], [7.778, 10.831, 0.799], [11.31, 5.58, 12.04], [13.303, 11.603, 6.013], [6.176, 3.537, 13.358], [2.463, 4.738, 14.166], [11.141, 9.296, 0.981], [10.112, 10.865, 7.749], [1.125, 7.823, 8.54], [2.722, 14.034, 13.903], [6.232, 9.808, 8.242], [5.506, 12.989, 10.489], [12.38, 1.681, 12.55], [9.807, 3.301, 0.154], [14.434, 4.479, 6.933], [2.146, 9.764, 6.301], [10.012, 8.871, 11.142], [3.486, 6.426, 4.612], [0.106, 13.468, 11.183], [8.935, 2.803, 11.009], [5.12, 13.095, 6.009], [2.062, 10.903, 4.222], [4.831, 1.853, 12.343], [1.82, 1.954, 1.576], [4.155, 2.131, 1.579], [8.009, 0.002, 13.182], [5.543, 7.85, 0.835], [1.303, 14.682, 2.793], [3.346, 5.451, 10.76], [13.826, 1.7, 8.896], [12.734, 8.023, 14.484], [13.413, 10.186, 9.395], [8.485, 3.087, 2.119], [5.643, 5.662, 1.678], [13.69, 4.4, 14.637], [7.002, 0.993, 8.1], [11.384, 5.675, 2.531], [3.885, 9.029, 10.982], [8.105, 6.202, 9.458], [7.159, 13.455, 4.767], [5.698, 5.941, 3.992], [13.306, 13.76, 0.888], [9.557, 14.009, 2.505], [6.376, 2.741, 4.843], [13.614, 13.648, 7.073], [4.616, 12.583, 2.053], [8.471, 8.111, 3.346], [0.465, 6.883, 2.673], [11.851, 3.008, 8.995], [0.099, 4.21, 11.012], [2.889, 9.909, 14.672], [5.298, 7.743, 7.627], [12.17, 2.234, 2.653], [11.351, 13.525, 10.095], [9.742, 1.657, 5.604], [12.151, 8.734, 4.706], [12.604, 10.943, 12.97], [3.97, 6.088, 12.985], [13.438, 1.621, 4.575], [6.686, 14.471, 0.4], [5.572, 9.694, 4.307], [9.292, 7.407, 14.238], [1.067, 11.161, 0.725]], "Te": [[13.455, 12.477, 3.274], [0.418, 3.504, 4.612], [14.098, 9.23, 3.127], [8.768, 4.504, 7.71], [2.528, 0.156, 8.866], [1.947, 5.356, 7.839], [3.586, 2.819, 7.652], [1.401, 14.052, 6.498], [10.583, 6.065, 6.296], [3.577, 12.233, 8.989], [2.936, 10.966, 12.279], [9.044, 11.223, 11.627], [11.429, 12.78, 14.255], [3.866, 2.233, 5.039], [8.131, 9.905, 6.496], [10.921, 12.802, 4.334], [12.198, 6.972, 8.262], [7.585, 13.378, 9.078], [6.81, 10.844, 13.128]]}}, "structure_as_vasp_had_left_it": {"cubic_cell_side_angstrom": 14.7, "positions_angstrom": {"Ge": [[13.325, 6.286, 1.328], [2.388, 13.095, 1.358], [12.466, 3.68, 11.21], [4.583, 0.718, 14.372], [12.982, 11.964, 10.881], [4.077, 8.46, 5.722], [0.481, 5.368, 13.045], [7.821, 8.48, 1.055], [9.054, 5.148, 11.366], [9.946, 1.566, 3.235], [11.2, 9.227, 9.105], [2.076, 7.49, 10.689], [13.102, 0.347, 10.718], [7.481, 0.883, 5.791], [4.273, 11.703, 4.246], [10.789, 7.933, 2.914], [8.274, 2.365, 13.243]], "Se": [[7.613, 6.065, 13.065], [0.538, 7.705, 12.543], [7.8, 10.843, 0.794], [11.31, 5.585, 12.03], [13.327, 11.634, 6.007], [6.171, 3.537, 13.347], [2.463, 4.718, 14.161], [11.139, 9.293, 0.972], [10.123, 10.858, 7.735], [1.125, 7.862, 8.557], [2.712, 14.039, 13.912], [6.238, 9.799, 8.253], [5.509, 12.989, 10.501], [12.385, 1.683, 12.554], [9.809, 3.288, 0.152], [14.446, 4.492, 6.95], [2.135, 9.75, 6.304], [10.011, 8.869, 11.133], [3.498, 6.401, 4.627], [0.111, 13.467, 11.199], [8.94, 2.797, 11.004], [5.121, 13.082, 6.032], [2.059, 10.889, 4.219], [4.822, 1.85, 12.335], [1.81, 1.957, 1.578], [4.145, 2.136, 1.58], [7.997, 14.695, 13.175], [5.534, 7.874, 0.823], [1.307, 14.693, 2.805], [3.341, 5.449, 10.755], [13.85, 1.705, 8.898], [12.734, 8.016, 14.483], [13.423, 10.189, 9.394], [8.479, 3.093, 2.116], [5.627, 5.68, 1.654], [13.694, 4.393, 14.645], [7.011, 1.0, 8.117], [11.381, 5.673, 2.535], [3.901, 9.026, 11.013], [8.106, 6.198, 9.446], [7.157, 13.45, 4.792], [5.703, 5.938, 3.97], [13.312, 13.773, 0.88], [9.555, 14.021, 2.49], [6.372, 2.742, 4.834], [13.648, 13.67, 7.073], [4.62, 12.588, 2.064], [8.465, 8.116, 3.344], [0.457, 6.888, 2.684], [11.858, 2.993, 8.987], [0.096, 4.214, 11.007], [2.88, 9.91, 14.697], [5.301, 7.734, 7.644], [12.174, 2.236, 2.657], [11.362, 13.538, 10.083], [9.741, 1.654, 5.608], [12.146, 8.743, 4.707], [12.601, 10.946, 12.978], [3.97, 6.073, 12.987], [13.431, 1.635, 4.59], [6.679, 14.478, 0.395], [5.573, 9.684, 4.318], [9.288, 7.398, 14.239], [1.059, 11.169, 0.733]], "Te": [[13.449, 12.489, 3.274], [0.409, 3.521, 4.625], [14.095, 9.237, 3.125], [8.778, 4.494, 7.706], [2.565, 0.148, 8.868], [1.966, 5.383, 7.834], [3.6, 2.866, 7.666], [1.439, 14.064, 6.497], [10.598, 6.056, 6.288], [3.568, 12.205, 9.024], [2.936, 10.966, 12.297], [9.053, 11.231, 11.614], [11.43, 12.798, 14.254], [3.859, 2.244, 5.055], [8.127, 9.899, 6.493], [10.907, 12.812, 4.317], [12.219, 6.968, 8.251], [7.587, 13.378, 9.087], [6.822, 10.862, 13.128]]}}, "notes_on_the_results": {"why_null": "Values of youngs_modulus_gpa, bulk_modulus_gpa and shear_modulus_gpa that aren't known to be sound are left out."}, "run_times": ["melt and quench on a learned NEP in LAMMPS, and an anneal on PET-MAD-S 1.6, 6 runs (100 atoms): 792 to 1,072 s each on 4 vCPUs (AMD EPYC, Intel Xeon).", "r²SCAN+rVV10 relaxation in our DFT code, 6 runs (100 atoms): 99 to 481 s each on 8 vCPUs (AMD EPYC, Intel Xeon).", "r²SCAN optical spectrum and HSE06 levels in our DFT code, 6 runs (100 atoms): 126 to 288 s each on 16 vCPUs (AMD EPYC, Intel Xeon)."]}